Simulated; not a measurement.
{"formula": "Rb2Se", "space_group": "Pnma", "property": "relaxed structure and formation energy", "method": {"name": "r²SCAN+rVV10", "program": "dft"}, "notes": ["A learned potential took the relaxation's first steps, and DFT finished it. No distortion of lower symmetry was looked for, except any that an order of spins or orbitals brings, so the crystal may be unstable against one.", "The hull is built from a list of measured and predicted phases of these elements, in the same method. Most of those were relaxed by a learned potential and then loosely by DFT, which in a few left the potential's cell as it was.", "A label such as Rb1 counts that element's sites, in the structure's order.", "The formation energy is relative to bcc Rb and trigonal Se.", "The gap in r²SCAN+rVV10 is typically 20 to 30% too narrow, by our tests."], "structure": {"cell": {"a": 8.404, "b": 5.233, "c": 10.293}, "sites": [["Rb", "4c", 0.0272, 0.25, 0.1772], ["Rb", "4c", 0.1515, 0.25, 0.5734], ["Se", "4c", 0.2474, 0.25, 0.8876]], "relaxed_in": "r²SCAN+rVV10", "before_relaxation": {"source": "a guess, made by putting other elements into another crystal's structure, and relaxing or resizing it with learned potentials", "space_group": "Pnma", "cell": {"a": 8.557, "b": 5.267, "c": 10.29}, "sites": [["Rb", "4c", 0.0237, 0.25, 0.1762], ["Rb", "4c", 0.1487, 0.25, 0.5756], ["Se", "4c", 0.2483, 0.25, 0.8901]]}}, "values": {"formation_energy_eV_per_atom": -1.264, "energy_above_hull_meV_per_atom": 0, "cohesive_energy_eV_per_atom": 2.72, "band_gap_eV": 2.31, "gap_is_direct": true, "least_direct_gap_eV": 2.31, "density_g_per_cm3": 3.67, "volume_Å3_per_atom": 37.72, "magnetic_order": "none", "dimensions_of_bonding": 3, "is_polar": false, "nearest_neighbours_Å": {"Rb–Se": 3.33}, "neighbours": {"Rb1": "5 Se (1 at 3.51, 2 at 3.55 and 2 at 3.89 Å) [RbSe₅ square pyramid]", "Rb2": "4 Se (1 at 3.33, 2 at 3.35 and 1 at 3.42 Å) [RbSe₄ tetrahedron, angles 97 to 120°]", "Se": "9 Rb at 3.33 to 3.89 Å"}, "shortest_distances_of_other_pairs_Å": {"Rb–Rb": 3.91}, "lowest_mixture_of_other_formulas": [{"formula": "Rb5Se3", "space_group": "I4/m", "share_of_atoms": 0.889, "formation_energy_eV_per_atom": -1.237, "structure_is_by_analogy": true}, {"formula": "Rb", "share_of_atoms": 0.111}], "energy_above_that_mixture_meV_per_atom": -164}, "measured": ["Measured on Rb2Se (Fm-3m): cohesive energy 2.78 eV per atom (heats of formation).", "Measured on Rb2Se (Fm-3m): density 3.22 g/cm³.", "Measured on Rb2Se (Fm-3m): volume 42.97 Å³/atom (diffraction)."], "notes_on_the_results": {"notes": ["Another structure of this formula, a measured one (COD 1535077) in space group Fm-3m, lies 3 meV per atom above the crystal, which counts as a tie, and its volume is about 13% larger.", "The relaxed crystal is itself among the listed phases, one built by analogy with a form of Rb₂S.", "No moments survive from a start with parallel spins.", "The band gap is direct, at Γ."], "on_the_method": {"known_error": "On compounds with a large volume per atom in our tests, it missed measured formation enthalpies by 0.06 eV per atom and volumes by 1.7% on average. Its competing phases and elements may have used any of our builds. Put on one zero, their energies agreed within 0.13 meV per atom in nine of ten, but about one magnetic run in fifty ended in another state."}}, "run_times": {"relaxation_and_ground_state": ["The learned potential PET-MAD, first guess at the structure, which DFT may not use (12 atoms): 13 s on 4 vCPUs (AMD EPYC).", "r²SCAN+rVV10 single point (12 atoms, 24 k-points, spin-polarised): 26 s on 4 vCPUs (Intel Xeon).", "r²SCAN+rVV10 relaxation, 2 runs (12 atoms): 13 s (90 k-points, 2 steps) and 15 s (24 k-points, 5 steps) on 16 vCPUs (Intel Xeon).", "r²SCAN+rVV10 single point with band energies (12 atoms, 24 k-points, bands at 57 k-points): 8 s on 16 vCPUs (AMD EPYC).", "r²SCAN+rVV10 single point with band energies (12 atoms, 24 k-points, bands at 4 k-points): 9 s on 4 vCPUs (Intel Xeon).", "Together these used 13 vCPU-minutes."]}}